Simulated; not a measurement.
{"formula": "LiSc3Pa3S8", "space_group": "R-3m", "property": "magnetic ground state among collinear orders", "method": {"name": "r²SCAN", "program": "dft", "known_error": "On compounds of Ce, Yb and the actinides in our tests, it told rightly whether a magnet has a net moment or is an antiferromagnet in 29 of 41, and gave moments to 30 of 43 that have no magnetic order. Its competing phases and elements may have used any of our builds. Put on one zero, their energies agreed within 0.13 meV per atom in nine of ten, but about one magnetic run in fifty ended in another state."}, "notes": ["The moments are spins alone, and a site's is that within a sphere whose radius is about 0.4 of its atom's shortest bond.", "The values with spin–orbit coupling rest on a further run, with no atom moved and the spins started along c. All the others leave it out.", "The polarisation is averaged over about 0.1 eV.", "Few compounds of Pa have been made, so a missing competing phase is likelier than usual.", "A partly filled 5f shell has several states in r²SCAN, and a calculation can end in one that is up to 0.1 eV per atom above the lowest, with another gap and another ranking of the magnetic orders. In our tests, r²SCAN's volumes for metals with moments on uranium, plutonium or americium ran from 6% too small to 15% too large.", "The fillings of the 5f orbitals in these states weren't compared, so some of the difference between them may not be a coupling of the spins.", "DFT can miss strong correlation in the 5f bands of protactinium, so the real states at the Fermi level may be quite different.", "r²SCAN can give a metal moments that are too large, or that the real one lacks, and can choose the wrong order."], "caution": "Some of these results are doubtful; see the notes after them.", "structure": {"cell": {"a": 7.476, "c": 19.052}, "sites": [["Li", "3a", 0, 0, 0], ["Sc", "9e", 0.5, 0, 0], ["Pa", "9d", 0.5, 0, 0.5], ["S", "6c", 0, 0, 0.2578], ["S", "18h", 0.1644, 0.8356, 0.5889]], "relaxed_in": "r²SCAN", "starting_structure": "a calculated one from the Alexandria database"}, "values": {"magnetic_order": "ferromagnetic", "kind_of_order_is_decided_in_this_method": true, "net_moment_μB_per_formula_unit": 3.68, "magnetisation_T": 0.14, "site_moments_μB": {"Sc": -0.08, "Pa": 0.94}, "spin_polarisation_at_fermi_level_percent": 13, "with_spin_orbit": {"sizes_of_spin_moments_μB": {"Pa": 0.91}, "net_spin_moment_μB_per_formula_unit": 3.91}, "without_it_on_the_same_k_points": {"sizes_of_spin_moments_μB": {"Pa": 0.98}, "net_spin_moment_μB_per_formula_unit": 4.1}, "list_of_orders": [{"order": "parallel spins", "energy_meV_per_magnetic_atom": 0}, {"order": "spins opposed in none of the Pa–Pa pairs at 3.74 Å and half at 6.71 Å", "energy_meV_per_magnetic_atom": 21}, {"order": "spins opposed in none of the Pa–Pa pairs at 3.74 Å and all at 6.71 Å", "energy_meV_per_magnetic_atom": 23}, {"order": "spins opposed in 1/3 of the Pa–Pa pairs at 3.74 Å and 1/3 at 6.71 Å", "energy_meV_per_magnetic_atom": 46}]}, "ground_state": {"method": "r²SCAN", "program": "dft", "energy_above_hull_meV_per_atom": 34}, "notes_on_the_results": {"notes": ["By their coarse meshes of k-points, the list's energies can be several meV off.", "The moments on protactinium are the spins alone, without the orbital moment, which opposes the spin and is usually as large or larger. The real moments on protactinium, and their order, may be quite different, and in many such metals they vanish.", "This is the lowest state found from nine collinear starts. The list's distances and energies, per Pa, are from rougher runs with fewer k-points, on the structure relaxed from parallel spins. With the two compared states relaxed and with the full k-points, the best other state of short period (spins opposed in none of the pairs at 3.74 Å and all at 6.71 Å) lies 27 meV per Pa higher. An order that turns over less often, as with two layers up and two down, or unevenly, as with one spin in four, lies closer to parallel spins, at +21 meV per Pa in the rougher runs, but isn't counted as the best other state. The list leaves out further states, from +90 up."]}}